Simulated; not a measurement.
{"formula": "CH5N5O", "space_group": "Fdd2", "property": "refractive index and optical absorption", "method": {"name": "r²SCAN+rVV10 by independent particles, moved to HSE06's gap, without excitons, local fields, phonons or spin–orbit coupling", "program": "dft", "known_error": "In our tests on three crystals of molecules or rare-gas atoms the refractive index was 6 to 9% too high, partly because their relaxed cells are denser than the measured ones."}, "notes": ["Local fields, which are strong in a molecule or a molecular ion, would lower the index most along its bonds, and can halve the birefringence, though they hardly changed a carbonate's.", "The onsets rest on HSE06's gap, which is too narrow in such crystals, and leave out excitons, which lower a real edge and so take back much of that error, or reverse it. In our two tests, that gap lay 0.3 and 0.4 eV above the measured edge of absorption.", "The remaining notes are on the crystal's structure and ground state.", "In a crystal of molecules, the gap in r²SCAN+rVV10 was typically 35 to 45% narrower than by G₀W₀ in our tests."], "values": {"refractive_index_at_long_wavelengths": 1.66, "electronic_permittivity": 2.76, "refractive_index_at_589_nm": 1.68, "refractive_index_at_589_nm_by_polarisation": {"along a": 1.7, "along b": 1.78, "along c": 1.57}, "birefringence_at_long_wavelengths": 0.202, "birefringence_at_589_nm": 0.211, "abbe_number": 39, "onset_of_direct_absorption_at_1_per_μm_eV": 5.16, "onset_above_band_gap_eV": 0.0, "onset_of_direct_absorption_at_10_per_μm_eV": 5.24, "direct_absorption_at_589_nm_per_μm": 0, "efficiency_of_an_ideal_solar_cell_0.5_μm_thick_by_direct_absorption_percent": 0.0}, "structure": {"cell": {"a": 16.213, "b": 27.163, "c": 3.765}, "sites": [["C", "16b", 0.0151, 0.1425, 0], ["H", "16b", 0.0692, 0.2741, 0.5726], ["H", "16b", 0.0847, 0.2235, 0.8171], ["H", "16b", 0.0947, 0.0206, 0.5686], ["H", "16b", 0.1034, 0.4832, 0.714], ["H", "16b", 0.0962, 0.3801, 0.7783], ["O", "16b", 0.0199, 0.188, 0.0617], ["N", "16b", 0.0305, 0.4341, 0.5035], ["N", "16b", 0.037, 0.0679, 0.8221], ["N", "16b", 0.0455, 0.3882, 0.6179], ["N", "16b", 0.0674, 0.1138, 0.81], ["N", "16b", 0.1144, 0.2503, 0.6643]], "relaxed_in": "r²SCAN+rVV10", "starting_structure": "a calculated one from the Materials Cloud three-dimensional crystals database, as copied in the data set Massive Atomic Diversity"}, "ground_state": {"method": "r²SCAN+rVV10", "program": "dft", "energy_above_hull_meV_per_atom": 155, "magnetic_order": "none"}, "notes_on_the_results": {"notes": ["Every transition is moved up by 1.06 eV, which makes the least direct gap 5.16 eV, as in HSE06. That is also its band gap.", "The transition across r²SCAN+rVV10's least direct gap, at Γ, is weak: its Kane energy 2|p|²/m is 0.36 eV, as a mean over polarisations (0.82 along a, 0.05 along b and 0.21 along c). Several states lie at each end, and the Kane energy is summed over those at one end. The first transition at that point whose mean Kane energy is 1 eV or more lies 1.95 eV higher. But absorption is strong just above that gap, so the transition across the least direct gap doesn't describe the edge.", "The polarisations' onsets lie close together: their spread, from where one reaches 1 per μm to where all do, is 0.03 eV.", "Up to 12 eV, the mean ε₂, smoothed by 0.1 eV, has peaks of 1.8 at 5.5 eV, 3.4 at 7.9 eV and 2.5 at 9.6 eV."]}, "run_times": {"this_property": ["HSE06 single point (48 atoms, 24 k-points): 23 s on 16 vCPUs (AMD EPYC).", "r²SCAN+rVV10 single point with independent-particle optics (48 atoms, 81 k-points, 187 bands, k·p interpolation between the k-points): 33 s on 16 vCPUs (AMD EPYC).", "r²SCAN+rVV10 single point with independent-particle optics (48 atoms, 81 k-points, 1 k-point for the optics, 70 empty bands): 27 s on 16 vCPUs (AMD EPYC).", "Together these used 22 vCPU-minutes."]}}